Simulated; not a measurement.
{"formula": "Na3WO4Cl", "space_group": "P4/nmm", "property": "relaxed structure and ground state", "method": {"name": "r²SCAN", "program": "dft", "spin_orbit_shift_from": {"band gap": "r²SCAN+SOC", "formation energy": "r²SCAN+SOC"}, "in_general": "The crystal is relaxed with density functional theory in a plane-wave PAW code, using r²SCAN, a meta-GGA functional, with spin. DFT starts from a learned potential's guess (PET-MAD or PET-OMat) where that lies near the starting structure, and from the starting structure too where the guess goes far. A few collinear magnetic orders are tried wherever a moment survives, and the relaxation keeps the starting symmetry unless such an order lowers it. All this is at 0 K, for perfectly ordered crystals, without zero-point energy, spin–orbit coupling, a Hubbard U or long-range dispersion forces."}, "values": {"volume_Å3_per_atom": 16.44, "density_g_per_cm3": 3.95, "formation_energy_eV_per_atom": -2.282, "cohesive_energy_eV_per_atom": 4.93, "band_gap_eV": 5.29, "least_direct_gap_eV": 5.32, "formation_energy_with_spin_orbit_eV_per_atom": -2.277, "band_gap_with_spin_orbit_eV": 5.28, "magnetic_order": "none"}, "structure": {"origin_choice": 2, "cell": {"a": 7.466, "c": 5.31}, "sites": [["Na", "2c", 0.25, 0.25, 0.3536], ["Na", "4d", 0, 0, 0], ["W", "2b", 0.75, 0.25, 0.5], ["O", "8i", 0.25, 0.5593, 0.298], ["Cl", "2c", 0.25, 0.25, 0.8386]], "relaxed_in": "r²SCAN", "starting_structure": "a measured one from the Crystallography Open Database", "before_relaxation": {"space_group": "P4/nmm", "origin_choice": 2, "cell": {"a": 7.518, "c": 5.36}, "sites": [["Na", "2c", 0.25, 0.25, 0.3603], ["Na", "4d", 0, 0, 0], ["W", "2b", 0.75, 0.25, 0.5], ["O", "8i", 0.25, 0.5611, 0.3019], ["Cl", "2c", 0.25, 0.25, 0.8435]]}}, "measured": ["Measured at an unlisted temperature: a = 7.518 Å and c = 5.360 Å (Han et al., Journal of Solid State Chemistry, 2016; COD 1561544). The relaxed volume is 2.3% smaller. In the measured cell, the relaxed fractional coordinates put every atom within 0.04 Å of its measured place."], "notes_on_the_results": {"notes": ["Relaxed Na₃WO₄Cl: space group P4/nmm, 18 atoms in the primitive cell, 16.44 Å³ per atom, 3.95 g/cm³", "Neighbours: Na1 has 4 O at 2.33 Å and 2 Cl at 2.58 and 2.73 Å [NaO₄Cl₂ octahedron, angles 83 to 97°]. Na2 has 4 O at 2.49 Å and 2 Cl at 2.78 Å [NaO₄Cl₂ octahedron, angles 79 to 101°]. W has 4 O at 1.78 Å [WO₄ tetrahedron]. O has 1 W at 1.78 Å and 3 Na (1 at 2.33 and 2 at 2.49 Å). Cl has 6 Na (1 at 2.58, 1 at 2.73 and 4 at 2.78 Å). The shortest Na–Na distance is 3.24 Å and Na–W 3.74 Å.", "Formation energy: −2.282 eV per atom, from bcc Na (space group Im-3m), bcc W (space group Im-3m), O₂ molecules and Cl₂ molecules.", "Magnetism: no moments survive from a start with parallel spins.", "Band gap (r²SCAN): 5.29 eV, indirect, from Z to Γ. The least direct gap is 5.32 eV, at Γ.", "Band gap in r²SCAN, with spin–orbit coupling: 5.28 eV, against 5.29 eV without it. With it the least direct gap is 5.31 eV.", "In r²SCAN the coupling raises the formation energy by 0.005 eV per atom, to −2.277."]}, "run_times": {"this_calculation": ["r²SCAN single point, 3 runs (18 atoms): from 5 s (24 k-points) to 10 s (175 k-points) on 4 vCPUs (AMD EPYC), summing to 24 s.", "r²SCAN relaxation (18 atoms, 45 k-points, 4 steps): 8 s on 4 vCPUs (AMD EPYC).", "r²SCAN single point with band energies (18 atoms, 45 k-points, bands at 44 k-points): 12 s on 16 vCPUs (Intel Xeon).", "r²SCAN single point with band energies (18 atoms, 45 k-points, bands at 23 k-points): 8 s on 4 vCPUs (AMD EPYC).", "r²SCAN+SOC single point with band energies (18 atoms, 24 k-points, bands at 10 k-points): 8 s on 16 vCPUs (Intel Xeon).", "Together these used 8.0 vCPU-minutes."]}}